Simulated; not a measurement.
{"formula": "BaLuCo4O7", "space_group": "Pna2_1", "property": "band gap", "method": {"name": "HSE06, without phonons or spin–orbit coupling", "program": "dft", "known_error": "In our tests on 44 magnetic insulators of 3d metals, HSE06 missed the measured gap, mostly an edge of absorption, by 0.7 eV on average, and was usually too wide."}, "notes": ["The least direct gap is taken within one spin.", "HSE06's band edges were sought on its k-mesh, at points where the ground state's bands lie at or near their edges, and where its own levels pointed to a narrower gap. So a place that symmetry doesn't fix is usually taken from those bands, and is only rough.", "Coordinates of k are in the reciprocal axes of the conventional cell.", "The remaining notes are on the crystal's structure and ground state.", "r²SCAN+U can choose the wrong magnetic order, or give one to a crystal that really has none."], "values": {"band_gap_eV": 1.95, "gap_type": "indirect, but nearly direct", "valence_top_at": "zone-boundary point k = (0, 0.5, 0.5)", "conduction_bottom_at": "near k = (0, 0.21, 0)", "least_direct_gap_eV": 1.97, "least_direct_gap_at": "near k = (0, 0.21, 0)", "sizes_of_the_largest_moments_within_atomic_spheres_μB": {"Co": 2.85, "O": 0.22}}, "structure": {"cell": {"a": 10.923, "b": 6.227, "c": 10.219}, "sites": [["Ba", "4a", 0.1657, 0.005, 0], ["Lu", "4a", 0.1725, 0.9959, 0.3751], ["Co", "4a", -0.0013, 0.5027, 0.9366], ["Co", "4a", 0.0824, 0.2366, 0.6817], ["Co", "4a", 0.0876, 0.7538, 0.6853], ["Co", "4a", 0.1715, 0.5016, 0.1854], ["O", "4a", 0.0017, 0.4892, 0.7422], ["O", "4a", 0.0092, 0.9934, 0.2393], ["O", "4a", 0.0664, 0.2198, 0.4979], ["O", "4a", 0.1069, 0.7261, 0.4967], ["O", "4a", 0.1648, 0.4572, 0.9976], ["O", "4a", 0.2425, 0.7779, 0.7817], ["O", "4a", 0.2455, 0.2788, 0.7209]], "relaxed_in": "r²SCAN+U (U = 2.3 eV on Co)", "starting_structure": "a calculated one from the Materials Project"}, "ground_state": {"method": "r²SCAN+U", "program": "dft", "energy_above_hull_meV_per_atom": 0, "band_gap_eV": 0.91, "magnetic_order": "ferrimagnetic"}, "notes_on_the_results": {"notes": ["Both edges belong to the minority spin."]}, "run_times": {"this_property": ["HSE06 single point with band energies (52 atoms, 8 k-points, bands at 5 k-points, spin-polarised): 3.9 min on 32 vCPUs (Intel Xeon)."]}}